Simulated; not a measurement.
{"molecule": "Ir(PF3)3", "what": "The cross section and rate for the ionisation of tris(trifluorophosphine)iridium by electrons, with its polarisability, in the gas", "formula": "F9IrP3", "ligands": {"PF3": "trifluorophosphine"}, "about": "Each species is calculated as one molecule in vacuum, in its lowest form found. Molecules are chosen to fill series, and some have never been made.", "series": ["The ions of M(PF3)3, in the gas", "The ions of Ir(PF3)ₙ, in the gas"], "method": {"structure": "The lowest form found of the neutral, a doublet, from starts that the learned potential OrbMol-v2 proposed. It was relaxed in ωB97X-D3(BJ), in PySCF.", "cross_section": "The binary-encounter-Bethe (BEB) model of Kim and Rudd (Phys. Rev. A 50, 3954), a formula with no fitted constant, on the binding and kinetic energies of Hartree–Fock orbitals from PySCF 2.15.1. Those are in def2-TZVP. The level with the largest share (97%) of the orbital that ωB97X-D3(BJ)'s ion lacks is moved to ωB97M-V's vertical ionisation energy, as is any that lies above that, and the others keep Hartree–Fock's energies, which are often too deep. The rates depend strongly on those levels, so they're rougher than the peak. It's the total over all the ions that a collision gives, but leaves out excitation followed by autoionisation. Orbitals of like energies are listed together. Atoms beyond Ne have that basis uncontracted, and SBKJC core potentials, after Huo and Kim (Chem. Phys. Lett. 319, 576). Ionisation from those cores is left out.", "on_G₀W₀'s_levels": "The same sum, on ωB97X-D3(BJ)'s orbitals in that basis, with their binding energies from PySCF's G₀W₀ (density-fitted, by analytic continuation), and with no level moved. Each estimates a band of the photoelectron spectrum, without spin–orbit coupling, though beyond about 20 eV a real band often breaks up into satellites. Levels that DFT puts deeper than 40 eV only keep DFT's energies, and are marked so. A level's make-up is Löwdin's, in the free atoms' orbitals. Each spin has levels of its own, which only roughly stand for the ion's multiplets.", "dipole_and_polarisability": "ωB97M-V without its VV10 term, in PySCF, with all electrons in x2c-TZVPPall and diffuse functions. The polarisability is the electronic part alone, from the dipole in small static fields."}, "checks_against_measurements": ["On 1 measured peak cross section of a transition metal's compound, BEB on Hartree–Fock's levels is off by 0.30 Å² (2.0%), but that is too few to judge. BEB on G₀W₀'s levels is off by 9.7%.", "The rates, and the cross sections away from the peak, aren't checked.", "On 23 measured first photoelectron bands of transition metals' compounds (mostly closed shells), G₀W₀ is off by a mean of 0.25 eV (2.6%) and at most 0.7 eV, which passes the limit of 5% that was set beforehand. Their deeper levels aren't checked.", "On 16 measured polarisabilities (of hydrides, halides, three metallocenes and OsO4), ωB97M-V is off by a mean of 0.31 Å³ (3.6%), which passes the limit of 6% that was set beforehand, as do its trends. It had no case like this one, so this counts as unchecked."], "vertical_ionisation_energy_eV": {"ωB97M-V": 8.15, "PBE0-D3(BJ)": 8.19, "r²SCAN-D4": 8.13, "B2GP-PLYP-D3(BJ)": 8.26}, "Hartree–Fock_orbitals_[binding_eV,kinetic_eV,electrons]": [[8.8, 38.4, 1, "moved to the ionisation energy"], [10.2, 48.4, 1], [10.6, 49.6, 2], [10.9, 49.0, 1], [11.3, 53.7, 1], [11.8, 54.0, 1], [12.5, 51.6, 2], [14.8, 49.3, 2], [15.6, 49.8, 1], [16.5, 52.7, 1], [17.2, 53.4, 2], [18.7, 90.6, 9], [19.1, 88.1, 9], [20.3, 81.7, 12], [21.5, 69.1, 4], [22.1, 68.5, 4], [22.1, 74.7, 10], [25.7, 62.1, 6], [45.1, 104.7, 12], [46.6, 92.5, 6], [66.3, 59.8, 4], [67.6, 59.6, 2], [114.1, 45.6, 2], [717.3, 1013.4, 18]], "BEB_cross_section_Å²": {"10 eV": 0.18, "12 eV": 0.658, "15 eV": 1.78, "20 eV": 3.86, "30 eV": 9.56, "50 eV": 16.0, "70 eV": 18.6, "100 eV": 19.7, "200 eV": 17.8, "500 eV": 11.6, "1000 eV": 7.35}, "its_peak": {"eV": 106, "Å²": 19.8}, "BEB_rate_coefficient_for_Maxwellian_electrons_m³_per_s": {"kT = 2 eV": {"value": 3.6e-16, "with_the_methods'_highest_and_lowest_ionisation_energies": [3.5e-16, 3.6e-16]}, "kT = 3 eV": {"value": 2.6e-15, "with_the_methods'_highest_and_lowest_ionisation_energies": [2.5e-15, 2.6e-15]}, "kT = 5 eV": {"value": 1.7e-14, "with_the_methods'_highest_and_lowest_ionisation_energies": [1.6e-14, 1.7e-14]}, "kT = 10 eV": {"value": 9.8e-14, "with_the_methods'_highest_and_lowest_ionisation_energies": [9.7e-14, 9.8e-14]}}, "on_G₀W₀'s_levels": {"G₀W₀_levels_[binding_eV,kinetic_eV,electrons,make-up]": [[8.0, 43.9, 1, "30% Ir 5d, 25% P 3p"], [9.0, 49.8, 2, "77% Ir 5d"], [9.4, 51.1, 1, "63% Ir 5d"], [9.7, 53.0, 2, "76% Ir 5d"], [10.0, 54.6, 1, "88% Ir 5d"], [10.9, 54.5, 1, "79% Ir 5d"], [11.2, 54.3, 1, "76% Ir 5d"], [13.1, 56.5, 2, "34% F 2p, 26% Ir 5d"], [14.2, 59.2, 1, "41% F 2p, 27% Ir 5d"], [14.5, 60.7, 1, "40% F 2p, 35% Ir 5d"], [15.2, 64.4, 2, "57% F 2p"], [16.0, 93.0, 6, "100% F 2p"], [16.5, 88.8, 12, "96% F 2p"], [17.6, 81.8, 12, "98% F 2p"], [18.8, 63.9, 4, "73% F 2p"], [19.5, 65.7, 4, "72% F 2p"], [19.6, 75.2, 10, "82% F 2p"], [22.8, 62.5, 5, "56% F 2p, 25% P 3s"], [22.9, 56.9, 1, "49% F 2p, 27% P 3s"], [38.5, 105.4, 12, "88% F 2s"], [40.0, 90.0, 6, "75% F 2s"], [59.7, 60.3, 5, "99% Ir 5p", "DFT's"], [60.4, 60.2, 1, "99% Ir 5p", "DFT's"], [102.9, 46.7, 2, "97% Ir 5s", "DFT's"], [675.3, 1012.8, 18, "100% F 1s", "DFT's"]], "BEB_cross_section_Å²": {"8 eV": 0.00275, "10 eV": 0.376, "12 eV": 1.31, "15 eV": 2.8, "20 eV": 6.16, "30 eV": 13.4, "50 eV": 20.6, "70 eV": 23.3, "100 eV": 24.2, "200 eV": 21.3, "500 eV": 13.7, "1000 eV": 8.62}, "its_peak": {"eV": 99, "Å²": 24.2}, "BEB_rate_coefficient_for_Maxwellian_electrons_m³_per_s": {"kT = 2 eV": 6.3e-16, "kT = 3 eV": 4.3e-15, "kT = 5 eV": 2.6e-14, "kT = 10 eV": 1.4e-13}, "agreement": "Its first level, at 7.97 eV, is 2% below ωB97M-V's vertical ionisation energy. Its peak is 23% above that on Hartree–Fock's levels, and its rate at kT = 3 eV is 65% above theirs."}, "in_ωB97M-V": {"dipole_moment_D": 0.94, "mean_polarisability_Å³": 16.7}, "atoms_in_ωB97X-D3(BJ)_Å": "Ir 0.000 0.000 0.000; F 2.074 2.420 -0.390; P 1.455 1.200 -1.142; F 2.791 0.523 -1.580; F 1.114 1.917 -2.488; F 0.596 -2.989 1.151; P -0.342 -1.750 1.296; F -0.134 -1.503 2.823; F -1.706 -2.510 1.377; F -0.927 2.949 0.931; P -0.557 1.512 1.422; F 0.486 1.911 2.509; F -1.782 1.285 2.367", "run_times": ["ωB97X-D3(BJ) relaxations of a neutral species, with its vibrations, and its single points in four functionals and with spin–orbit coupling, and its ions at that structure, its Hartree–Fock orbitals and its dipole in small fields, in PySCF (13 atoms): 4,420 s on 16 vCPUs (Intel Xeon).", "ωB97X-D3(BJ) single points of a neutral and its cation, with the neutral's Hartree–Fock orbitals and G0W0 levels, in PySCF (13 atoms): 1,222 s on 16 vCPUs (AMD EPYC)."]}